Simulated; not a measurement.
{"formula": "Sc2TiSnC", "space_group": "P4/mmm", "property": "Mössbauer parameters", "of": {"nucleus": "119Sn"}, "method": {"name": "r²SCAN", "program": "dft", "known_error": "In our tests its isomer shifts missed 27 measured ones by 0.12 mm/s on average, and its splittings were typically a quarter off, and too large for tin(II)."}, "notes": ["The parameters are for atoms at rest. Velocities are for the γ ray of 23.87 keV. The splitting has the sign of eQVzz, for the excited level's tabulated quadrupole moment Q of −132 mb (Stone, IAEA, INDC(NDS)-0833, 2021).", "The hyperfine field rests on the calculated magnetic order, leaves out its orbital and dipolar parts, and isn't given as a value. At Sb in Pd₂MnSb it was 15% too large (Phys. Rev. C 13, OSTI 7362589).", "The isomer shift is against CaSnO₃ or SnO₂, from the density at the nucleus by a straight line that is fitted to the measured shifts of 27 sites. How well it ranks similar crystals hasn't been tested.", "Spin–orbit coupling is left out, which can move the gradients at and beside Sn. In our tests it moved some heavy elements' by next to nothing, and Bi's in Bi₂Se₃ by over half.", "The gradients are those of the magnetic state, whose order, uneven filling of the orbitals or slight distortion can give a site a gradient or an asymmetry that the structure's symmetry forbids.", "The remaining notes are on the crystal's structure and ground state.", "r²SCAN can give a metal moments that are too large, or that the real one lacks, and can choose the wrong order."], "structure": {"cell": {"a": 4.525, "c": 4.257}, "sites": [["Sc", "2e", 0, 0.5, 0.5], ["Ti", "1a", 0, 0, 0], ["Sn", "1c", 0.5, 0.5, 0], ["C", "1b", 0, 0, 0.5]], "relaxed_in": "r²SCAN", "starting_structure": "a calculated one from the Alexandria database"}, "values": {"sites": {"Sn": {"isomer_shift_mm_per_s": 1.62, "quadrupole_splitting_mm_per_s": 0.34, "Vzz_1e21_V_per_m2": -4.16, "asymmetry": 0, "Vzz_axis": "along c", "contact_hyperfine_field_T": null}}}, "ground_state": {"method": "r²SCAN", "program": "dft", "energy_above_hull_meV_per_atom": 58, "magnetic_order": "antiferromagnetic"}, "notes_on_the_results": {"notes": ["At Sn the calculation gives a contact hyperfine field of zero.", "By Löwdin's projections, Sn's valence shell holds 1.40 s and 3.45 p electrons, of which the p orbital along the axis of Vzz holds 1.16 electrons, and the two across it 1.14 each on average. These counts move charge from anions to cations, so they compare only between sites with like neighbours, and to about 0.03 electron. In our tests an imbalance of under 0.2 electron followed the gradient poorly. In a few test crystals an s electron was worth about +3.6 mm/s of shift, and a p electron −0.4."]}, "run_times": {"this_property": ["r²SCAN single point with electric field gradients, 2 runs (10 atoms, spin-polarised): 23 s (1,000 k-points) and 33 s (2,268 k-points) on 16 vCPUs (AMD EPYC).", "r²SCAN single point (10 atoms, 504 k-points, spin-polarised): 43 s on 4 vCPUs (AMD EPYC).", "Together these used 18 vCPU-minutes."]}}